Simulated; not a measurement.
{"formula": "Ni6Si2B", "space_group": "P-62m", "property": "relaxed structure and formation energy", "method": {"name": "r²SCAN", "program": "dft", "known_error": "On alloys and other crystals with few anions or none in our tests, it missed measured formation enthalpies by 0.05 eV per atom and volumes by 1.5% on average."}, "notes": ["A learned potential took the relaxation's first steps, and DFT finished it. No distortion of lower symmetry was looked for, except any that an order of spins or orbitals brings, so the crystal may be unstable against one.", "The hull is built from a list of measured and predicted phases of these elements, in the same method. Most of those were relaxed by a learned potential and then loosely by DFT, which in a few left the potential's cell as it was.", "In our tests the cohesive energies of 22 transition metals missed by 0.4 eV per atom on average, and a compound carries its elements' errors in proportion.", "The states at the Fermi level are averaged over about 0.1 eV.", "A label such as Ni1 counts that element's sites, in the structure's order.", "The formation energy is relative to ferromagnetic fcc Ni, diamond Si and α-rhombohedral B.", "Our list of phases has no other structure of this formula, so none was compared."], "values": {"formation_energy_eV_per_atom": -0.465, "energy_above_hull_meV_per_atom": 0, "cohesive_energy_eV_per_atom": 5.29, "band_gap_eV": 0.0, "states_at_fermi_level_per_eV_per_atom": 0.41, "unenhanced_sommerfeld_coefficient_mJ_per_K2_per_mol_of_atoms": 0.97, "density_g_per_cm3": 7.73, "volume_Å3_per_atom": 10.0, "magnetic_order": "none", "dimensions_of_bonding": 3, "is_polar": false, "nearest_neighbours_Å": {"Ni–B": 2.05, "Ni–Si": 2.34}, "neighbours": {"Ni1": "2 B at 2.05 Å (87° apart), 2 Si at 2.34 Å and 8 Ni (4 at 2.50, 2 at 2.57 and 2 at 2.63 Å)", "Ni2": "4 Si at 2.35 Å, 1 B at 2.36 Å and 8 Ni (4 at 2.50, 2 at 2.63 and 2 at 2.83 Å)", "Si": "9 Ni (3 at 2.34 and 6 at 2.35 Å)", "B": "9 Ni (6 at 2.05 and 3 at 2.36 Å)"}, "shortest_distances_of_other_pairs_Å": {"Si–Si": 2.83}, "lowest_mixture_of_other_formulas": [{"formula": "Ni2Si", "space_group": "Pnma", "share_of_atoms": 0.667, "formation_energy_eV_per_atom": -0.529, "structure_is_from": "the Materials Project"}, {"formula": "Ni2B", "space_group": "I4/mcm", "share_of_atoms": 0.333, "formation_energy_eV_per_atom": -0.288, "structure_is_from": "the Materials Project"}], "energy_above_that_mixture_meV_per_atom": -16}, "measured": ["Measured at an unlisted temperature: a = 6.105 Å and c = 2.895 Å (Acta Chemica Scandinavica, 1959; COD 1511270). The relaxed volume is 3.7% smaller. In the measured cell, the relaxed fractional coordinates put every atom within 0.02 Å of its measured place.", "Measured: volume 10.38 Å³/atom (diffraction)."], "structure": {"cell": {"a": 6.065, "c": 2.826}, "sites": [["Ni", "3f", 0.2451, 0, 0], ["Ni", "3g", 0.6106, 0, 0.5], ["Si", "2c", "1/3", "2/3", 0], ["B", "1b", 0, 0, 0.5]], "relaxed_in": "r²SCAN", "before_relaxation": {"source": "a measured one from the Crystallography Open Database", "space_group": "P-62m", "cell": {"a": 6.105, "c": 2.895}, "sites": [["Ni", "3f", 0.247, 0, 0], ["Ni", "3g", 0.608, 0, 0.5], ["Si", "2c", "1/3", "2/3", 0], ["B", "1b", 0, 0, 0.5]]}}, "notes_on_the_results": {"notes": ["The relaxed crystal is itself among the listed phases, one from the Materials Project, and the Materials Project or the COD lists a sample in its space group.", "No lower state came from starting with parallel spins."]}, "run_times": {"relaxation_and_ground_state": ["r²SCAN single point, 5 runs (9 atoms): from 5 s (468 k-points, light settings) to 87 s (468 k-points, spin-polarised, light settings) on 4 vCPUs, summing to 2.4 min.", "r²SCAN relaxation (9 atoms, 468 k-points, 7 steps): 63 s on 4 vCPUs (AMD EPYC).", "r²SCAN single point with band energies (9 atoms, 686 k-points, bands at 216 k-points): 33 s on 4 vCPUs (AMD EPYC 9R45).", "Together these used 16 vCPU-minutes."]}}